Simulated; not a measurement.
{"formula": "CoPt5", "space_group": "P4/mmm", "property": "optical response and colour of a metal", "method": {"name": "r²SCAN", "program": "dft", "known_error": "In our tests on 21 metals, its reflectance near 633 nm missed the measured one by 4 percentage points in the median, but by 19 to 28 in copper, TiN and AuAl₂, and in an earlier test by 38 in VN."}, "notes": ["The spectrum is that of independent particles, without local fields or spin–orbit coupling. The free electrons' damping isn't calculated, but taken as 0.1 eV. The transitions between bands are smeared by 0.1 eV, and their lifetimes, which would smooth peaks and dips, are left out.", "A reflectance is a flat surface's at normal incidence, and the colour is that of its mirror reflection in daylight. They and ε are means over polarisations. The film is free-standing and has that mean ε, and the sunlight is AM1.5G. The sphere is far smaller than the wavelength, and a value for a range is a mean over photon energy.", "These are the figures of the magnetic order that is given, and can change much with that order. The plasma energy and colour can be far off if the moments are false.", "The lowest plasmon is taken as the first energy at which ε₁ rises through zero with an ε₂ under 2, or under 5 if that zero is sharp.", "The remaining notes are on the crystal's structure and ground state.", "r²SCAN puts the magnetic metals Cr, Fe and Co too low in energy beside many of their compounds, so one that has been made can seem unstable, most of all where that element is among its competing phases.", "r²SCAN can give a metal moments that are too large, or that the real one lacks, and can choose the wrong order."], "structure": {"cell": {"a": 2.737, "c": 11.753}, "sites": [["Co", "1a", 0, 0, 0], ["Pt", "1d", 0.5, 0.5, 0.5], ["Pt", "2g", 0, 0, 0.3277], ["Pt", "2h", 0.5, 0.5, 0.1516]], "relaxed_in": "r²SCAN", "starting_structure": "a calculated one from the Alexandria database"}, "values": {"unscreened_plasma_energy_of_free_electrons_eV": 6.91, "least_unscreened_plasma_energy_over_polarisations_eV": 5.39, "polarisation_of_plasmon_and_onset": "across c", "lowest_plasmon_eV": null, "interband_onset_eV": null, "reflectance_percent": {"450 nm": 68, "550 nm": 72, "633 nm": 74, "650 nm": 74}, "permittivity_at_633_nm": {"ε1": -20, "ε2": 25}, "interband_ε2": {"0.5 eV": 119, "0.75 eV": 76, "1 eV": 48, "1.25 eV": 39, "1.5 eV": 32, "2 eV": 24, "3 eV": 12, "5 eV": 5.3}, "plasmonic_quality_−ε1/ε2_at_633_nm": 0.79, "colour_CIELAB": {"L*": 88, "a*": 1, "b*": 3, "C*": 3}, "sunlight_absorbed_by_an_opaque_piece_percent": 24, "daylight_through_a_10_nm_film_percent": 17, "width_of_hyperbolic_range_eV": 0.0, "absorption_of_a_small_sphere_in_water_um2_per_um3": {"400 to 700 nm": 12, "700 to 1350 nm": 2.5}, "mean_interband_ε2_from_800_to_2500_nm": 57}, "ground_state": {"method": "r²SCAN", "program": "dft", "energy_above_hull_meV_per_atom": 34, "magnetic_order": "ferromagnetic"}, "notes_on_the_results": {"notes": ["The free electrons' plasma energy is 6.91 eV (7.6 across c and 5.4 along c). The plasmon is given for light polarised across c, where the crystal conducts best. That polarisation's ε₁ first rises through zero at 6.38 eV, but with an ε₂ of 3.7 that is too damped to count as a plasmon. With such a loss a zero counts only if its width is under a fifth of its energy, and this one's width is 3.45 eV. That polarisation has no plasmon up to 24 eV.", "For light polarised across c, the ε₂ of the transitions between bands is already over 1 at 0.3 eV, the lowest energy that is looked at, so no onset is given.", "At 633 nm, depending on the polarisation, it reflects 75% across c and 72% along c, a contrast of 2 points by the unrounded values.", "The absorption of a small sphere of it in water has no strong, clear peak between 0.5 and 5 eV, but rises to 101 μm² per μm³ by 5 eV. The sphere's plasmon needs ε₁ near −3.5 and a small ε₂."]}, "run_times": {"this_property": ["r²SCAN single point with independent-particle optics (6 atoms, 1,296 k-points, 58 empty bands, spin-polarised): 99 min on 4 vCPUs (AMD EPYC)."]}}